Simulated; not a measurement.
{"formula": "ZnIn2Te3Se", "space_group": "P1", "property": "point defect", "of": {"defect": "Sn on In's site", "site": ["In", "1a", 0.2355, 0.7572, 0.4841]}, "method": {"name": "HSE06 supercell at one k-point, with the atoms held where r²SCAN+rVV10 left them after a search in PBEsol, and corrected for its size", "program": "VASP 6.6.1, with our DFT code for the band gap and the permittivities, and pydefect 0.10.1 for the correction"}, "notes": ["Charges from +1 to −1 were calculated, in a supercell of 49 atoms whose images lie 11.3 Å apart. There, at one mean-value k-point, away from Γ, VASP relaxed twelve defect structures with PBEsol, and then, with r²SCAN+rVV10, the best at each charge that the defect held. A relaxation stops, often at its first step in the second functional, once it is predicted to gain under 4 meV more in the first or 8 meV in the second, and that gain is counted. One that runs out of steps may have up to 50 meV left. The size correction (after Kumagai and Oba) uses a static permittivity of 11.1 to 11.8 by axis. Of two sites it is on the one that is lowest at a charge of +1, by 0.04 eV in PBEsol. Its other charges were started only there, and on another site its levels may differ.", "Only the nearest neighbours are listed, so longer bonds may be left out.", "The remaining notes are on the crystal's structure and ground state.", "The gap in r²SCAN+rVV10 is typically 20 to 30% too narrow, by our tests.", "With spin–orbit coupling a gap in r²SCAN+rVV10 is usually too narrow, so it needn't be nearer the real one than the gap without."], "caution": "Some of these results are doubtful; see the notes after them.", "structure": {"cell": {"a": 6.047, "b": 6.06, "c": 7.409, "alpha": 65.96, "beta": 65.98, "gamma": 89.43}, "sites": [["Zn", "1a", 0, 0, 0], ["In", "1a", 0.2355, 0.7572, 0.4841], ["In", "1a", 0.4818, 0.5195, 0.9975], ["Te", "1a", 0.393, 0.3567, 0.7263], ["Te", "1a", 0.6425, 0.1416, 0.2621], ["Te", "1a", 0.8585, 0.9348, 0.7283], ["Se", "1a", 0.0877, 0.6283, 0.247]], "relaxed_in": "r²SCAN+rVV10", "starting_structure": "a calculated one from the Open Quantum Materials Database"}, "values": {"host_band_gap_eV": 1.64, "stable_charges": [1, 0, -1], "transition_levels": [{"charges": "+1/0", "above_valence_band_eV": 1.18, "below_conduction_band_eV": 0.46}, {"charges": "0/-1", "above_valence_band_eV": 1.29, "below_conduction_band_eV": 0.35}]}, "ground_state": {"method": "r²SCAN+rVV10", "program": "our DFT code", "energy_above_hull_meV_per_atom": 9, "magnetic_order": "none"}, "notes_on_the_results": {"notes": ["VASP then ran HSE06 on three of the defect's structures and on the perfect cell, with the atoms held. Those are the states that were stable in r²SCAN or might become so, and the hybrid hasn't tested any other charge. The valence-band top is the perfect cell's highest level, moved by r²SCAN's step from its k-point to the true top, and the gap of 1.6 eV is HSE06's by our DFT code. These values leave out spin–orbit coupling, which narrows the ground state's gap by 0.21 eV.", "As the Fermi level rises through the gap, the defect's charge goes from +1 to 0, then −1. (+1/0) lies 1.18 eV above the valence-band top and 0.46 eV below the conduction-band bottom. (0/−1) lies 1.29 eV above the valence-band top and 0.35 eV below the conduction-band bottom.", "Counting from the valence-band top, the study from r²SCAN+rVV10's energies, in the same gap, has (+1/0) at 1.06 eV; (0/−1) at 1.22 eV.", "At a charge of +1, it has 1 Se at 2.60 Å and 3 Te at 2.79 Å, where In had 1 Se at 2.63 Å and 3 Te at 2.80 Å. At a charge of 0, with one unpaired electron and 87% of the atoms' spin on one Sn, one Se and three Te, it has 1 Se at 2.76 Å and 3 Te at 2.92 Å, where In had 1 Se at 2.63 Å and 3 Te at 2.80 Å. At a charge of −1, it has 3 Te at 2.98 to 3.06 Å and 1 Se at 2.99 Å, where In had 1 Se at 2.63 Å and 3 Te at 2.80 Å, and lies 0.3 Å off the site.", "The charge 0 is stable by only 0.06 eV, which is within this method's error, so it may not be stable at all."], "on_the_method": {"known_error": "Twenty donors' levels were 0.13 eV from measured ones on average, but the eight deeper than 0.1 eV were 0.3 off and the worst 1.2."}}, "run_times": {"this_property": ["Our DFT code, r²SCAN single point, 2 runs (7 atoms): 15 s (48 k-points) and 35 s (180 k-points) on 4 vCPUs (AMD EPYC).", "Our DFT code, r²SCAN single point with band energies (7 atoms, 48 k-points, bands at 196 k-points): 14 s on 16 vCPUs (AMD EPYC).", "Our DFT code, r²SCAN single point with band energies (7 atoms, 48 k-points, bands at 22 k-points): 16 s on 4 vCPUs (AMD EPYC).", "Our DFT code, HSE06 single point with band energies (7 atoms, 100 k-points, bands at 3 k-points): 2.4 min on 32 vCPUs (Intel Xeon).", "Our DFT code, r²SCAN single point with band energies (7 atoms, 100 k-points, bands at 4 k-points): 20 s on 4 vCPUs (Intel Xeon).", "Our DFT code, r²SCAN DFPT Γ-point phonons, permittivity and Born charges with their ground state (7 atoms, 120 k-points, 448-point k-mesh for the density and further k-points of its own for the field's response): 4.7 min on 16 vCPUs (Intel Xeon).", "pydefect, finite-size charge corrections, 19 runs: 2 to 3 s each on 4 vCPUs, summing to 39 s.", "Its runs, timed or not, include those on the perfect crystal, and the semilocal search for the defect's structures."]}}